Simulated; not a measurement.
{"formula": "RbPt3AlO8", "space_group": "Cm", "property": "spin–orbit splittings at the band edges", "method": {"name": "r²SCAN with spin–orbit coupling", "program": "dft", "known_error": "In our tests on 11 semiconductors with no atom heavier than tellurium, r²SCAN's split-off energies were typically 5% under the measured ones (in Carrier and Wei, arXiv:cond-mat/0403409), while its gaps are usually too narrow, and its spin splittings have had only one test against measurement (Sakano et al., arXiv:1205.3005)."}, "notes": ["The bands, and so the gap, were made self-consistent with spin–orbit coupling, with no atom moved.", "Coordinates of k are in the reciprocal axes of the conventional cell.", "The remaining notes are on the crystal's structure and ground state.", "In our tests on compounds of Rh, Ir, Pd, Pt or Au with oxygen or a halogen, the gap in r²SCAN was typically 30 to 50% narrower than HSE06's, which may itself be too wide."], "caution": "Some of these results are doubtful; see the notes after them.", "values": {"r²SCAN_gap_without_the_coupling_eV": 1.54, "r²SCAN_gap_with_the_coupling_eV": 1.54, "valence_top_at": "near k = (0.83, 0, −0.75)", "conduction_bottom_at": "near k = (0, 0.42, 0.5)", "valence_spin_splitting_meV": 40, "valence_spin_splitting_coefficient_α_eV_Å": 0.14, "conduction_spin_splitting_meV": 70}, "structure": {"cell": {"a": 14.363, "b": 3.083, "c": 9.697, "beta": 133.94}, "sites": [["Rb", "2a", 0, 0, 0], ["Pt", "2a", 0.1344, 0, 0.8032], ["Pt", "2a", 0.6634, 0, 0.5027], ["Pt", "2a", 0.8497, 0, 0.1772], ["Al", "2a", 0.3357, 0, 0.485], ["O", "2a", 0.0415, 0, 0.3468], ["O", "2a", 0.2899, 0, 0.6359], ["O", "2a", 0.345, 0, 0.3026], ["O", "2a", 0.3358, 0, 0.0247], ["O", "2a", 0.6535, 0, 0.9598], ["O", "2a", 0.6151, 0, 0.6555], ["O", "2a", 0.7131, 0, 0.3558], ["O", "2a", 0.9437, 0, 0.6206]], "relaxed_in": "r²SCAN", "starting_structure": "a guess, made by putting other elements into another crystal's structure, and relaxing or resizing it with learned potentials"}, "ground_state": {"method": "r²SCAN", "program": "dft", "energy_above_hull_meV_per_atom": 0, "magnetic_order": "none"}, "notes_on_the_results": {"notes": ["r²SCAN's gap with the coupling, 1.54 eV, is well under HSE06's with spin–orbit coupling, 2.91, which can make the spin splittings many times too large.", "Without the coupling, neither edge is a threefold level that lies clear of the other bands, so no split-off energy is given.", "Spins at the valence edge: the band's two branches lie 40 meV apart. The edge lies 0.171 Å⁻¹ from the zone-boundary point k = (1, 0, 0), where time reversal makes them meet, and 22 meV higher than the band there. Near that point they part by 2αk, with a linear coefficient α of 0.14 eV Å roughly along [0 0 1], 0.10 along [0 1 0], and next to nothing at right angles to both. The spins mix Rashba's pattern with Dresselhaus's. Their component along any one axis makes up at most 69% of their squared length, with each direction of k weighted by its splitting squared. Rashba's pattern makes up 28% of the spins' squared length, with the same weights.", "Spins at the conduction edge: the band's two branches lie 70 meV apart, with their spins roughly along [1 0 3]. The edge is a valley away from the k-points at which time reversal makes them meet, so it has no linear coefficient. Of such points the band comes nearest to the edge at the zone-boundary point k = (0.5, 0.5, −0.5), 58 meV higher, near which its branches part by 2αk, with α of 0.23 eV Å roughly along [1 −3 2], 0.10 roughly along [0 2 1], and 0.07 at right angles to both.", "The remaining notes are on the crystal's structure and ground state.", "The crystal's relaxation moved far from the starting structure."]}, "run_times": {"this_property": ["r²SCAN+SOC single point with band energies (13 atoms, 81 k-points, with a search for the band edges over many further k-points): 32 s on 16 vCPUs (Intel Xeon)."]}}